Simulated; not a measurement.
{"formula": "NaLiWCl6", "space_group": "P-31c", "property": "refractive index and optical absorption", "method": {"name": "r²SCAN+U by independent particles, moved to HSE06's gap, without excitons, local fields, phonons or spin–orbit coupling", "program": "dft", "known_error": "We have no test on magnets, and in our tests on 54 other crystals with direct gaps over 1.2 eV, it missed the refractive index measured below the gap by 3% on average."}, "notes": ["In a magnet one shift for all transitions is crude, and those within an ion's own shell, which colour many such crystals, are missing. If p, d or f levels of W form a band edge, spin–orbit coupling mixes them, which can brighten a weak or forbidden transition, though not one that parity forbids, and can shrink the spread between polarisations.", "Spin–orbit coupling, which is left out, may change the gap and this spectrum.", "The onsets share the error of HSE06's gap. In our one test on a magnet of a 4d or 5d metal HSE06's gap was about 2 eV wider than the measured one, and in 44 magnetic insulators of 3d metals it missed by 0.7 eV on average.", "The remaining notes are on the crystal's structure and ground state.", "The gap in r²SCAN+U may be too narrow, but a U on Mo or W can also open a gap in a crystal that is really a metal.", "The magnetic orders were compared without spin–orbit coupling, which is strong on W, and can change which is lowest.", "r²SCAN+U can choose the wrong magnetic order, or give one to a crystal that really has none."], "caution": "Some of these results are doubtful; see the notes after them.", "values": {"refractive_index_at_long_wavelengths": 1.92, "electronic_permittivity": 3.68, "refractive_index_at_589_nm": 2.01, "refractive_index_at_589_nm_by_polarisation": {"across c": 2.01, "along c": 2.0}, "birefringence_at_long_wavelengths": 0.021, "birefringence_at_589_nm": 0.029, "abbe_number": null, "onset_of_direct_absorption_at_1_per_μm_eV": 1.58, "onset_above_band_gap_eV": 0.13, "onset_of_direct_absorption_at_10_per_μm_eV": 3.13, "direct_absorption_at_589_nm_per_μm": 0, "efficiency_of_an_ideal_solar_cell_0.5_μm_thick_by_direct_absorption_percent": 12.2}, "structure": {"cell": {"a": 6.391, "c": 12.087}, "sites": [["Na", "2b", 0, 0, 0], ["Li", "2c", "1/3", "2/3", 0.25], ["W", "2d", "2/3", "1/3", 0.25], ["Cl", "12i", 0.0186, 0.3661, 0.6358]], "relaxed_in": "r²SCAN+U (U = 3 eV on W)", "starting_structure": "a calculated one from the Alexandria database"}, "ground_state": {"method": "r²SCAN+U", "program": "dft", "energy_above_hull_meV_per_atom": 0, "magnetic_order": "antiferromagnetic", "kind_of_order_is_decided_in_this_method": false}, "notes_on_the_results": {"notes": ["Every transition is moved down by 0.27 eV, which makes the least direct gap 1.45 eV, as in HSE06. That is also its band gap.", "The transition across r²SCAN+U's least direct gap is weak: its Kane energy 2|p|²/m is 0.02 eV, as a mean over polarisations (0.01 across c and 0.03 along c). That is summed over the 2 transitions within about 0.03 eV of the lowest. No transition at that point up to 3.0 eV higher has a mean Kane energy of 1 eV.", "Some polarisation reaches 1 per μm at 1.55 eV, but from 1.77 to 2.54 eV none does, and only at 2.57 eV do they all. By axis, it is first reached at 1.60 eV across c and 1.56 eV along c. In between, the strongest absorption falls back to 0.00 per μm, at 2.03 eV.", "Up to 8 eV, the mean ε₂, smoothed by 0.1 eV, has 6 peaks, of which the lowest in energy and the most prominent are 0.24 at 1.6 eV, 2.1 at 5.3 eV, 2.5 at 6.4 eV and 4.1 at 7.6 eV.", "The mean index rises by 0.2428 from 656 to 486 nm, for an Abbe number of 4.1, which doesn't count, since the crystal absorbs at or near those wavelengths.", "Sunlight (AM1.5G) offers 30.9 mA/cm² above the band gap of 1.45 eV, of which a film 500 nm thick on a mirror, with no reflection at its front, absorbs 11.8. With only the radiative loss of a perfect absorber with that gap, a film's efficiency would be 12.2%.", "The order of its spins splits polarisations that the given structure makes alike, so the spread of the onsets is unsure, and the birefringence may owe something to that order.", "A weaker band lies below the main absorption, and the onset at 1 per μm may be either's.", "The remaining notes are on the crystal's structure and ground state.", "The magnetic order is undecided, since the lowest states are too close to rank with confidence.", "The gap depends on the order: in r²SCAN+U and on the same k-points, another state, with a net moment of 2.0 μB per formula unit, has a gap that is 0.25 eV narrower."]}, "run_times": {"this_property": ["HSE06 single point with band energies, 2 runs (36 atoms, 8 k-points, bands at 5 k-points, spin-polarised): 84 to 94 s each on 32 vCPUs (AMD EPYC).", "PBEsol+U single point, 2 runs (36 atoms, 4 k-points, spin-polarised): 17 to 22 s each on 4 vCPUs (Intel Xeon).", "PBEsol+U search for the lowest filling of the orbitals (36 atoms, 4 k-points, spin-polarised, light settings): 4.2 min on 4 vCPUs (Intel Xeon).", "r²SCAN+U single point with independent-particle optics (36 atoms, 54 k-points, 313 bands, k·p interpolation between the k-points, spin-polarised): 7.7 min on 16 vCPUs (Intel Xeon).", "r²SCAN+U single point with independent-particle optics (36 atoms, 54 k-points, 1 k-point for the optics, 81 empty bands, spin-polarised): 3.4 min on 16 vCPUs (Intel Xeon).", "Together these used 4.9 vCPU-hours."]}}